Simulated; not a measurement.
{"formula": "Hf3Ru4Ga", "space_group": "R-3m", "property": "electric field gradients and quadrupole couplings", "method": {"name": "r²SCAN", "program": "dft", "known_error": "In our tests on 74 crystals, 83 quadrupole couplings of various elements lay typically 10% from the measured ones, and within 25% four times in five, though small ones can be far off."}, "notes": ["The gradients are for atoms at rest. Vzz is the tensor's principal value of largest size. A coupling is the size of eQVzz/h, for the isotope's tabulated quadrupole moment Q (Stone, IAEA, INDC(NDS)-0833, 2021). A site's number counts its element's sites in the structure's order.", "Spin–orbit coupling is left out, which can move the gradients at and beside Hf. In our tests it moved some heavy elements' by next to nothing, and Bi's in Bi₂Se₃ by over half."], "values": {"sites": {"Hf1": {"Vzz_1e21_V_per_m2": 2.54, "asymmetry": 0.0, "isotope": "177Hf", "quadrupole_coupling_size_MHz": 207, "highest_NQR_line_MHz": 44.3}, "Hf2": {"Vzz_1e21_V_per_m2": 2.84, "asymmetry": 0.0, "isotope": "177Hf", "quadrupole_coupling_size_MHz": 232, "highest_NQR_line_MHz": 49.7}, "Ru1": {"Vzz_1e21_V_per_m2": 5.33, "asymmetry": 0.0, "isotope": "101Ru", "quadrupole_coupling_size_MHz": 59.3, "highest_NQR_line_MHz": 17.8}, "Ru2": {"Vzz_1e21_V_per_m2": -0.46, "asymmetry": 0.0, "isotope": "101Ru", "quadrupole_coupling_size_MHz": 5.07, "highest_NQR_line_MHz": 1.52}, "Ga": {"Vzz_1e21_V_per_m2": -0.44, "asymmetry": 0.0, "Vzz_axis": "along c (towards a neighbouring Ru)", "isotope": "69Ga", "quadrupole_coupling_size_MHz": 1.82, "highest_NQR_line_MHz": 0.912}}}, "structure": {"cell": {"a": 4.499, "c": 21.899}, "sites": [["Hf", "3a", 0, 0, 0], ["Hf", "6c", 0, 0, 0.2449], ["Ru", "6c", 0, 0, 0.1237], ["Ru", "6c", 0, 0, 0.3757], ["Ga", "3b", 0, 0, 0.5]], "relaxed_in": "r²SCAN", "starting_structure": "a guess, made by putting other elements into another crystal's structure, and relaxing or resizing it with learned potentials"}, "ground_state": {"method": "r²SCAN", "program": "dft", "energy_above_hull_meV_per_atom": 0, "magnetic_order": "none"}, "notes_on_the_results": {"notes": ["By Löwdin's projections, Ga's p orbital along the axis of Vzz holds 0.79 electrons, and the two across it 0.79 each on average. These counts move charge from anions to cations, so they compare only between sites with like neighbours, and to about 0.03 electron. In our tests an imbalance of under 0.2 electron followed the gradient poorly.", "At Hf1, Hf2, Ru1 and Ru2, a coarser mesh of k-points may change the gradient by up to a quarter, or by 0.04 × 10²¹ V/m² where it is small."]}, "run_times": {"this_property": ["r²SCAN single point with electric field gradients (8 atoms, 2,916 k-points): 18 s on 16 vCPUs (AMD EPYC).", "r²SCAN single point with electric field gradients (8 atoms, 1,372 k-points): 29 s on 4 vCPUs (AMD EPYC).", "r²SCAN single point (8 atoms, 864 k-points): 30 s on 4 vCPUs (AMD EPYC).", "Together these used 8.7 vCPU-minutes."]}}